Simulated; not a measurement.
{"formula": "AgInTeSe", "space_group": "R3m", "property": "lattice thermal conductivity", "of": {"temperature_K": 300}, "method": {"name": "the phonons' Boltzmann equation with three-phonon, four-phonon and isotope scattering but none by electrons, and wave-like tunnelling between branches, on forces from r²SCAN+rVV10", "program": "The DFT code, phono3py 4.13 and FourPhonon 1.3, with our own scripts for the force constants", "known_error": "In our tests near 300 K, some in PBEsol, crystals that were too anharmonic for this method or had imaginary modes came out at 0.3 to 4 times the measured value."}, "notes": ["Te and Se are ordered here on sites with like surroundings, over which a real sample may mix them at random. The conductivity is the ordered model's. Scattering by disorder is left out, so the disordered alloy's may be several times lower, above all where it mixes unlike masses.", "The supercells' electrons are smeared by 0.2 eV, which weakens any anomaly that comes from the Fermi surface.", "Wavevectors q are in the reciprocal axes of the conventional cell.", "The values leave out spin–orbit coupling.", "The remaining notes are on the crystal's structure and ground state.", "r²SCAN+rVV10 puts Cu's and Ag's filled d levels too high, so such a compound's gap is typically 0.6 to 1.1 eV too narrow, and can close."], "caution": "Some of these results are doubtful; see the notes after them.", "values": {"conductivity_W_per_m_K": null}, "structure": {"cell": {"a": 4.46, "c": 21.423}, "sites": [["Ag", "3a", 0, 0, 0], ["In", "3a", 0, 0, 0.4951], ["Te", "3a", 0, 0, 0.3678], ["Se", "3a", 0, 0, 0.8734]], "relaxed_in": "r²SCAN+rVV10", "starting_structure": "a calculated one from the Alexandria database"}, "ground_state": {"method": "r²SCAN+rVV10", "program": "dft", "energy_above_hull_meV_per_atom": 105, "magnetic_order": "none"}, "notes_on_the_results": {"notes": ["The conductivity isn't settled, since at 300 K the calculated widths of its phonons are on average 9.4% of their frequencies, and we trust this perturbation theory only up to 8%. Without four-phonon scattering, whose calculated rates are unsure once they are so high, the mean width would be 5.0%. The fitted force constants give no imaginary phonon.", "The solution itself came to 0.79 W/(m K), as a mean over directions. That and the figures below may be far off, and count as no values. In our tests, crystals that were too anharmonic mostly came out at 0.4 to 0.9 times their measured conductivities, but CuI at 4 times. The force constants were fitted to the forces in 150 randomly displaced supercells, without the long-range forces of Born charges, which need a gap.", "By direction, the solution came to 0.91 W/(m K) in the plane of a and b, and 0.55 along c.", "In r²SCAN+rVV10 the crystal has no gap, or one of under 0.1 eV. Heat that electrons carry, which is most of a good metal's, is left out, and so is their scattering of phonons. In our test, InAs, InSb and black phosphorus, whose calculated gaps are under 0.1 eV, came within 13% of their measured conductivities. Cu, TiC and θ-TaN came within 15% of the lattice's part in published calculations that have that scattering, but W was 4 times as high. Al was about 2 to 3.5 times as high as published even without it. TiN, HfN, TaC and NbC, which were checked for their high values, were 4 to 9 times as high as published lattice parts.", "The heat capacity is 1.31 MJ/(m³ K). In displacements as large as classical thermal motion's, the cubic forces are 26% of the harmonic ones. The strongest bonds set that figure, which says little of a loosely held atom. Over all the modes, most of which carry little heat, the phonons' widths are on average 9.4% of their frequencies, and would be 5.0% without four-phonon scattering. Four-phonon collisions make 35% of the scattering of those that carry the heat.", "Half of the heat is carried by phonons below 37 cm⁻¹, and nine tenths below 87, in a spectrum that reaches 186. Half is carried by free paths of over 5.2 nm, in modes that hold 3.7% of the heat capacity. Half is carried by phonons that are faster than 1.3 km/s, and half by those that live longer than 4.1 ps. These medians follow whichever modes still carry the heat, so more scattering can raise them.", "By frequency, in steps of 10 cm⁻¹ from zero, the shares of the heat are 16, 18, 10, 9, 9, 13, 8, 4, 5 and 4%, with 4% above 100. By branch, counted from the lowest at each wavevector, the first 6 carry 13, 24, 16, 17, 24 and 5%, and the other 6 together 1%.", "These are the 8 modes with the largest shares of the heat on this mesh of 3,249 wavevectors, each with its number of equivalent wavevectors, its frequency, speed and lifetime, and their joint share: branch 2 at q = (1/19, 0, 0), ×6, 6 cm⁻¹, 1.4 km/s, 160 ps, 4.8%; branch 3 at q = (1/19, 0, 0), ×6, 14 cm⁻¹, 3.1 km/s, 25 ps, 3.8%; branch 1 at q = (1/19, 0, 0), ×6, 5 cm⁻¹, 1.2 km/s, 110 ps, 2.4%; branch 2 at q = (0, 0, 1/3), ×2, 6 cm⁻¹, 1.1 km/s, 240 ps, 2.1%; branch 1 at q = (0, 0, 1/3), ×2, 6 cm⁻¹, 1.1 km/s, 240 ps, 2.1%; branch 3 at q = (0, 0, 1/3), ×2, 17 cm⁻¹, 3.2 km/s, 24 ps, 1.7%; branch 2 at q = (1/19, 0, 1/3), ×6, 10 cm⁻¹, 1.5 km/s, 50 ps, 1.6%; branch 2 at q = (0, 1/19, 1/3), ×6, 10 cm⁻¹, 1.4 km/s, 50 ps, 1.6%. The modes nearest Γ also stand for the longer waves that the mesh misses, so their shares, and those of the lowest frequencies, depend on the mesh. The four-phonon rates are sampled at random, so the lifetime and share of a mode that is scattered mostly that way can be far off.", "It would be 66% higher without four-phonon scattering, the same with one isotope of each element, and 3% lower by relaxation times, which treat every collision as resisting the flow. Tunnelling between modes gives 12% of it, or 0.10 W/(m K), which is left out of the shares of the heat above. Our own correction for the longest sound waves, which phono3py's mesh samples poorly, gives 8% of the conductivity. In grains of 100 nm, whose walls scatter every phonon, it is 0.66 W/(m K), or 84% as much. That includes 0.09 W/(m K) of tunnelling, which was calculated again with the walls' scattering added to the modes' widths. Of the heat in those grains, tunnelling aside, half is carried below 44 cm⁻¹ and nine tenths below 90, and the lowest three branches carry 44%. With tunnelling, the conductivity within such a grain is 0.80 W/(m K) along a, 0.80 along b and 0.39 along c. Tunnelling isn't calculated again for the mean values without four-phonon scattering and with one isotope of each element, but is held at 0.10 W/(m K).", "By the fitted force constants, the lowest optical mode at Γ is 23 cm⁻¹, moving the atoms mostly perpendicular to c, with 35% of its kinetic energy on In, 23% on Ag, 22% on Te and 20% on Se; and the lowest mode of the waves that double the cell, at q = (0, 1/2, 1), is 9 cm⁻¹, moving the atoms mostly perpendicular to c, with 53% of its kinetic energy on Ag and 46% on Te. Under 40 cm⁻¹ the fit can be off by tens of cm⁻¹, and can hide a weak instability. A mode can be low because its atoms are heavy, so these shares needn't show which atom is held most loosely.", "At 300 K its phonons are strongly damped. Heat then also shifts their frequencies, which is left out, and can change the value by a third or more.", "In its harmonic spectrum, by frozen waves, a mode at Γ or on the zone's boundary is too soft, beside the calculation's noise, to be sure of its frequency or that it's real.", "The remaining notes are on the crystal's structure and ground state.", "Another structure of this formula, one from the Materials Project in space group I2_12_12_1, lies 93 meV per atom below the crystal.", "Spin–orbit coupling takes the ground state's density of states at the Fermi level from 0.23 to 0.17 per eV per atom."]}, "run_times": {"this_property": ["Drawing of randomly displaced supercells: 1 s on 4 vCPUs (AMD EPYC).", "r²SCAN+rVV10 single point, 154 runs: from 7 s (16 atoms, 36 k-points) to 54 s (32 atoms, 60 k-points) on 16 vCPUs, summing to 53 min.", "phono3py and FourPhonon, phonon Boltzmann transport with three-phonon scattering and randomly sampled four-phonon processes, after a fit of force constants to given forces (4 atoms, 3,249 three-phonon q-points): 3.3 min on 16 vCPUs (AMD EPYC).", "Together these used 15 vCPU-hours."]}}